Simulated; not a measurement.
{"formula": "SrCo(PO4)2", "space_group": "R-3", "property": "band gap", "method": {"name": "HSE06, without phonons or spin–orbit coupling", "program": "dft", "known_error": "In our tests on 44 magnetic insulators of 3d metals, HSE06 missed the measured gap, mostly an edge of absorption, by 0.7 eV on average, and was usually too wide."}, "notes": ["Whether the gap is direct is judged in the zone of the magnetic cell, which is twice as large as the crystal's primitive cell and folds its bands.", "The remaining notes are on the crystal's structure and ground state.", "r²SCAN+U can choose the wrong magnetic order, or give one to a crystal that really has none."], "values": {"band_gap_eV": 2.43, "gap_type": "indirect", "least_direct_gap_eV": 2.52, "sizes_of_the_largest_moments_within_atomic_spheres_μB": {"Co": 0.97}}, "structure": {"cell": {"a": 4.648, "c": 21.662}, "sites": [["Sr", "3a", 0, 0, 0], ["Co", "3b", 0, 0, 0.5], ["P", "6c", 0, 0, 0.2385], ["O", "6c", 0, 0, 0.3086], ["O", "18f", 0.0034, 0.3615, 0.8843]], "relaxed_in": "r²SCAN+U (U = 2.3 eV on Co)", "starting_structure": "a calculated one from the Alexandria database"}, "ground_state": {"method": "r²SCAN+U", "program": "dft", "energy_above_hull_meV_per_atom": 117, "band_gap_eV": 1.33, "magnetic_order": "antiferromagnetic"}, "run_times": {"this_property": ["HSE06 single point with band energies (24 atoms, 30 k-points, bands at 10 k-points, spin-polarised): 2.0 min on 16 vCPUs (Intel Xeon)."]}}